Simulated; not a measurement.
{"formula": "Ba4SbTe2I", "space_group": "P2/m", "property": "relaxed structure and formation energy", "method": {"name": "r²SCAN+rVV10", "program": "dft"}, "notes": ["A learned potential took the relaxation's first steps, and DFT finished it. No distortion of lower symmetry was looked for, except any that an order of spins or orbitals brings, so the crystal may be unstable against one.", "The values with spin–orbit coupling rest on a further run, with no atom moved. All the others leave it out.", "The hull is built from a list of measured and predicted phases of these elements, in the same method. Most of those were relaxed by a learned potential and then loosely by DFT, which in a few left the potential's cell as it was.", "A label such as Ba1 counts that element's sites, in the structure's order.", "Our list of phases has no other structure of this formula, so none was compared.", "Without spin–orbit coupling, a narrow gap in r²SCAN+rVV10 of a compound of Sb, Te, Hg or Tl can be too wide as well as too narrow.", "With spin–orbit coupling a gap in r²SCAN+rVV10 is usually too narrow, so it needn't be nearer the real one than the gap without."], "caution": "Some of these results are doubtful; see the notes after them.", "structure": {"cell": {"a": 8.615, "b": 5, "c": 8.605, "beta": 109.04}, "sites": [["Ba", "2m", 0.2585, 0, 0.768], ["Ba", "2n", 0.2475, 0.5, 0.2381], ["Sb", "1a", 0, 0, 0], ["Te", "1e", 0.5, 0.5, 0], ["Te", "1g", 0.5, 0, 0.5], ["I", "1f", 0, 0.5, 0.5]], "relaxed_in": "r²SCAN+rVV10", "before_relaxation": {"source": "a calculated one from the Alexandria database", "space_group": "P2/m", "cell": {"a": 8.696, "b": 5.049, "c": 8.712, "beta": 108.92}, "sites": [["Ba", "2m", 0.2594, 0, 0.7698], ["Ba", "2n", 0.2475, 0.5, 0.2376], ["Sb", "1a", 0, 0, 0], ["Te", "1e", 0.5, 0.5, 0], ["Te", "1g", 0.5, 0, 0.5], ["I", "1f", 0, 0.5, 0.5]]}}, "values": {"formation_energy_eV_per_atom": -1.869, "energy_above_hull_meV_per_atom": 23, "cohesive_energy_eV_per_atom": 4.14, "band_gap_eV": 0.53, "gap_is_direct": true, "least_direct_gap_eV": 0.53, "density_g_per_cm3": 4.99, "volume_Å3_per_atom": 43.8, "magnetic_order": "none", "formation_energy_with_spin_orbit_eV_per_atom": -1.863, "band_gap_with_spin_orbit_eV": 0.41, "least_direct_gap_with_spin_orbit_eV": 0.41, "dimensions_of_bonding": 3, "is_polar": false, "nearest_neighbours_Å": {"Ba–Sb": 3.44, "Ba–Te": 3.44, "Ba–I": 3.57}, "neighbours": {"Ba1": "1 Sb at 3.44 Å, 3 Te (2 at 3.44 and 1 at 3.58 Å) and 2 I at 3.63 Å", "Ba2": "3 Te (1 at 3.44 and 2 at 3.59 Å), 2 Sb at 3.48 Å and 1 I at 3.57 Å [BaTe₃I, with angles of 88, 90 and 178°]", "Sb": "6 Ba (2 at 3.44 and 4 at 3.48 Å) [octahedron]", "Te1": "6 Ba at 3.44 Å", "Te2": "6 Ba (2 at 3.58 and 4 at 3.59 Å)", "I": "6 Ba (2 at 3.57 and 4 at 3.63 Å)"}, "lowest_mixture_of_other_formulas": [{"formula": "BaTe", "space_group": "Fm-3m", "share_of_atoms": 0.5, "formation_energy_eV_per_atom": -2.114, "structure_is_from": "the Materials Project"}, {"formula": "Ba2SbI", "space_group": "R-3m", "share_of_atoms": 0.5, "formation_energy_eV_per_atom": -1.67, "structure_is_from": "OQMD"}], "energy_above_that_mixture_meV_per_atom": 23}, "notes_on_the_results": {"notes": ["With a gap as narrow as this crystal's, r²SCAN+rVV10 can put the wrong valley lowest, as it does in Ge.", "Through its 3 Te and 2 I, Ba1 shares edges with 8 Ba, and corners with 9 Ba (Ba–Te/I–Ba 88 to 180°). Through its 3 Te and 1 I, Ba2 shares edges with 5 Ba, and corners with 10 Ba (Ba–Te/I–Ba 88 to 180°). That count leaves out Sb.", "The formation energy is relative to bcc Ba, rhombohedral Sb, trigonal Te and solid I₂.", "No moments survive from a start with parallel spins.", "The band gap is direct, at Γ.", "Spin–orbit coupling changes the gap by at most a third, and on average narrows the direct gaps by under a third of the least one, so the bands are taken not to be inverted by it."], "on_the_method": {"known_error": "On compounds with a large volume per atom in our tests, it missed measured formation enthalpies by 0.06 eV per atom and volumes by 1.7% on average. Its competing phases and elements may have used any of our builds. Put on one zero, their energies agreed within 0.13 meV per atom in nine of ten, but about one magnetic run in fifty ended in another state."}}, "run_times": {"relaxation_and_ground_state": ["The learned potential PET-MAD, first guess at the structure, which DFT may not use (8 atoms): 12 s on 4 vCPUs (Intel Xeon).", "r²SCAN+rVV10 single point, 2 runs (8 atoms, 32 k-points): 15 s and 24 s (spin-polarised) on 4 vCPUs (Intel Xeon).", "r²SCAN+rVV10 relaxation, 2 runs (8 atoms): 8 s (120 k-points, 3 steps) and 11 s (54 k-points, 5 steps) on 16 vCPUs.", "r²SCAN+rVV10 single point with band energies (8 atoms, 80 k-points, bands at 136 k-points): 17 s on 16 vCPUs (Intel Xeon).", "r²SCAN+rVV10 single point with band energies (8 atoms, 80 k-points, bands at 5 k-points): 16 s on 4 vCPUs (Intel Xeon).", "r²SCAN+rVV10+SOC single point with band energies, 2 runs (8 atoms, 32 k-points): 16 s (bands at 11 k-points) and 23 s (with a search for the band edges over many further k-points) on 16 vCPUs (Intel Xeon).", "Together these used 24 vCPU-minutes."]}}